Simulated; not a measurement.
{"formula": "La3Y3Au4", "space_group": "Amm2", "property": "orbital make-up of the electronic states", "method": {"name": "r²SCAN, with Löwdin's projections of the states", "program": "our DFT code", "known_error": "In our tests on 61 crystals, our DFT code and VASP agreed within 0.05 eV on a centre and 1 point on a share nine times in ten, but another choice of orbitals often changes a share by 10 to 60% of itself, and typically moves a centre by 0.1 eV, or by 0.3 for an early metal's d and 0.7 for a metal's p."}, "notes": ["Our DFT code projects the states on free atoms' orbitals, made orthogonal by Löwdin's method, and our own script averages over energy, so counts and shares are approximate.", "A shell's centre is the mean energy of the middle 80% of its filled states, over all its element's atoms, and its marks are the means around their 10% and 90% points. Its count includes its share of the bonds, so a formally empty shell has one too.", "Energies are from the Fermi level, and states are counted down to −12 eV, or −17 for La 5d and Y 4d. A shell may have gaps between its marks, so its centre is a mean and needn't be a level. Weight in a distant band can pull a mark far out, and the centre too.", "Densities of states are of both spins, and are converged to about 5%, except beside narrow peaks and in dips. Those at the Fermi level are averaged over about 0.1 eV, so beside a steep edge they take in its tail.", "The rest of the states lies in shells that aren't named, such as most elements' outer s, or in no orbital, as between the atoms. Most metals' empty p shells aren't projected on, so their neighbours' counts and shares take in part of that weight.", "The d shells of La and Y are wide enough to take in part of the neighbours' states, so their weight in the filled states and at the Fermi level can be too high.", "The f shell of La is empty in the free atom, so its count is mixed in from other states, and its weight in the filled states and at the Fermi level depends much on the projection.", "These states are calculated without spin–orbit coupling, which would split Au 5d."], "caution": "The crystal's structure or ground state is in some doubt; see the notes after the results.", "structure": {"cell": {"a": 3.954, "b": 11.889, "c": 11.7}, "sites": [["La", "2a", 0, 0, 0], ["La", "4d", 0, 0.1652, 0.3475], ["Y", "2a", 0, 0, 0.6732], ["Y", "4e", 0.5, 0.2496, 0.5968], ["Au", "2b", 0.5, 0, 0.2101], ["Au", "2b", 0.5, 0, 0.4815], ["Au", "4e", 0.5, 0.1295, 0.8325]], "relaxed_in": "r²SCAN", "starting_structure": "a calculated one from the Alexandria database"}, "values": {"filled_shells": {"La 5d": {"electrons_per_atom": 2.4, "centre_eV": -1.93, "lower_mark_eV": -5.3, "upper_mark_eV": -0.2}, "La 4f": {"electrons_per_atom": 0.2, "centre_eV": -1.86, "lower_mark_eV": -5.2, "upper_mark_eV": -0.1}, "Y 4d": {"electrons_per_atom": 1.9, "centre_eV": -1.58, "lower_mark_eV": -5.1, "upper_mark_eV": -0.2}, "Au 5d": {"electrons_per_atom": 9.5, "centre_eV": -5.03, "lower_mark_eV": -5.5, "upper_mark_eV": -4.4}}, "states_at_the_fermi_level_per_eV_per_atom": 0.94, "mean_states_per_eV_per_atom_in_ranges_from_the_fermi_level": {"−1.5 to 0 eV": 0.7, "−0.3 to 0 eV": 1.04, "0 to 0.3 eV": 0.95, "0 to 1.5 eV": 1.25}, "shares_at_the_fermi_level_percent": {"La 5d": 38, "Y 4d": 35, "La 4f": 4, "Au 5d": 3, "the rest": 21}, "states_at_the_fermi_level_per_eV_per_atom_of_its_element": {"La 5d": 1.18, "La 4f": 0.13, "Y 4d": 1.09, "Au 5d": 0.06}}, "ground_state": {"method": "r²SCAN", "program": "our DFT code", "energy_above_hull_meV_per_atom": 43, "magnetic_order": "ferromagnetic", "kind_of_order_is_decided_in_this_method": false}, "notes_on_the_results": {"notes": ["Within 1.5 eV of the Fermi level the density of states, per eV and atom and averaged over about 0.1 eV, is highest (2.02) at +1.05 eV. It stays above half of that from +0.43 to +1.43 eV. Within 1.5 eV of the Fermi level it is lowest (0.29) at −1.25 eV.", "The remaining notes are on the crystal's structure and ground state.", "The magnetic order is undecided, since a rougher run with opposed spins, which are slight within the atomic spheres, ended near or below parallel spins and wasn't followed up. DFT often gives a metal weak moments that the real one lacks, so this one's may not be real."]}, "run_times": {"this_property": ["Our DFT code, r²SCAN single point with density of states (10 atoms, 225 k-points, 1,088-point k-mesh for the density of states, spin-polarised): 2.9 min on 16 vCPUs (AMD EPYC)."]}}